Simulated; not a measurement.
{"formula": "Rb2AgCl7", "space_group": "C2/m", "property": "orbital make-up of the electronic states", "method": {"name": "r²SCAN+rVV10, with Löwdin's projections of the states", "program": "our DFT code", "known_error": "In our tests on 61 crystals, our DFT code and VASP agreed within 0.05 eV on a centre and 1 point on a share nine times in ten, but another choice of orbitals often changes a share by 10 to 60% of itself, and typically moves a centre by 0.1 eV, or by 0.3 for an early metal's d and 0.7 for a metal's p."}, "notes": ["Our DFT code projects the states on free atoms' orbitals, made orthogonal by Löwdin's method, and our own script averages over energy, so counts and shares are approximate.", "A shell's centre is the mean energy of the middle 80% of its filled states, over all its element's atoms, and its marks are the means around their 10% and 90% points. Its count includes its share of the bonds, so a formally empty shell has one too.", "Energies are from the valence-band top, and states are counted down to −12 eV, or −17 for Rb 4p and Cl 3p. A shell may have gaps between its marks, so its centre is a mean and needn't be a level. Weight in a distant band can pull a mark far out, and the centre too.", "The shares of the highest filled and the lowest empty state are means over any states that are degenerate with them. Those within 0.3 eV can differ, since a flatter band nearby can outweigh that state.", "The rest of the states lies in shells that aren't named, such as most elements' outer s, or in no orbital, as between the atoms. Most metals' empty p shells aren't projected on, so their neighbours' counts and shares take in part of that weight.", "These states are calculated without spin–orbit coupling, which would split Rb 4p.", "The remaining notes are on the crystal's structure and ground state.", "DFT overbinds the Cl₃⁻ ion. In our test of the free ion, Cl⁻ and Cl₂ bind by 1.07 eV in CCSD(T), but by 1.50 in r²SCAN and 1.29 in HSE06. So a crystal that holds it can seem more stable than it is, by about that difference for each ion. In our tests on three salts of Br₃⁻ and I₃⁻, which are measured from the solid halogens, r²SCAN and HSE06 differed by under 0.1 eV, against 0.6 to 0.7 for those of F₃⁻.", "r²SCAN+rVV10 puts Cu's and Ag's filled d levels too high, so such a compound's gap is typically 1 to 2 eV too narrow, and can close."], "structure": {"cell": {"a": 11.586, "b": 6.823, "c": 8.531, "beta": 121}, "sites": [["Rb", "4i", 0.2648, 0, 0.7506], ["Ag", "2a", 0, 0, 0], ["Cl", "2d", 0, 0.5, 0.5], ["Cl", "4i", 0.2699, 0, 0.3626], ["Cl", "8j", 0.0527, 0.2398, 0.8542]], "relaxed_in": "r²SCAN+rVV10", "starting_structure": "a calculated one from the Alexandria database"}, "values": {"filled_shells": {"Rb 4p": {"electrons_per_atom": 6.0, "centre_eV": -8.83, "lower_mark_eV": -8.9, "upper_mark_eV": -8.8}, "Ag 4d": {"electrons_per_atom": 9.3, "centre_eV": -4.18, "lower_mark_eV": -5.4, "upper_mark_eV": -1.7}, "Cl 3p": {"electrons_per_atom": 5.4, "centre_eV": -1.74, "lower_mark_eV": -4.3, "upper_mark_eV": -0.5}}, "shares_within_0.3_eV_of_the_valence_band_top_percent": {"Cl 3p": 97, "Ag 4d": 2, "the rest": 1}, "shares_within_0.3_eV_of_the_conduction_band_bottom_percent": {"Cl 3p": 72, "Ag 4d": 26, "the rest": 2}, "shares_of_the_highest_filled_state_percent": {"Cl 3p": 95, "Ag 4d": 4, "the rest": 1}, "shares_of_the_lowest_empty_state_percent": {"Cl 3p": 69, "Ag 4d": 28, "the rest": 3}}, "ground_state": {"method": "r²SCAN+rVV10", "program": "our DFT code", "energy_above_hull_meV_per_atom": 28, "magnetic_order": "none"}, "notes_on_the_results": {"notes": ["The highest energy at which Rb 4p holds most of the states is −8.74 eV, and the next band begins 3.15 eV above that."]}, "run_times": {"this_property": ["Our DFT code, r²SCAN+rVV10 single point with density of states (10 atoms, 6×6×6 k-mesh, 11×11×11 k-mesh for the density of states): 24 s on 16 vCPUs (AMD EPYC)."]}}